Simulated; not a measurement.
{"formula": "La2AlGe", "space_group": "P2_1/m", "property": "orbital make-up of the electronic states", "method": {"name": "r²SCAN, with Löwdin's projections of the states", "program": "our DFT code", "known_error": "In our tests on 61 crystals, our DFT code and VASP agreed within 0.05 eV on a centre and 1 point on a share nine times in ten, but another choice of orbitals often changes a share by 10 to 60% of itself, and typically moves a centre by 0.1 eV, or by 0.3 for an early metal's d and 0.7 for a metal's p."}, "notes": ["Our DFT code projects the states on free atoms' orbitals, made orthogonal by Löwdin's method, and our own script averages over energy, so counts and shares are approximate.", "A shell's centre is the mean energy of the middle 80% of its filled states, over all its element's atoms, and its marks are the means around their 10% and 90% points. Its count includes its share of the bonds, so a formally empty shell has one too.", "Energies are from the Fermi level, and states are counted down to −12 eV, or −17 for La 5d, Al 3p, Ge 4s and Ge 4p. A shell may have gaps between its marks, so its centre is a mean and needn't be a level. Weight in a distant band can pull a mark far out, and the centre too.", "Densities of states are of both spins, and are converged to about 5%, except beside narrow peaks and in dips. Those at the Fermi level are averaged over about 0.1 eV, so beside a steep edge they take in its tail.", "The rest of the states lies in shells that aren't named, such as most elements' outer s, or in no orbital, as between the atoms. Most metals' empty p shells aren't projected on, so their neighbours' counts and shares take in part of that weight.", "The d shell of La is wide enough to take in part of the neighbours' states, so its weight in the filled states and at the Fermi level can be too high.", "The f shell of La is empty in the free atom, so its count is mixed in from other states, and its weight in the filled states and at the Fermi level depends much on the projection.", "The remaining notes are on the crystal's structure and ground state.", "r²SCAN can give a metal moments that are too large, or that the real one lacks, and can choose the wrong order."], "structure": {"cell": {"a": 6.248, "b": 4.198, "c": 9.061, "beta": 108.02}, "sites": [["La", "2e", 0.2089, 0.25, 0.426], ["La", "2e", 0.7159, 0.25, 0.9314], ["Al", "2e", 0.6505, 0.25, 0.2818], ["Ge", "2e", 0.1462, 0.25, 0.7865]], "relaxed_in": "r²SCAN", "starting_structure": "a calculated one from the Alexandria database"}, "values": {"filled_shells": {"La 5d": {"electrons_per_atom": 2.1, "centre_eV": -1.52, "lower_mark_eV": -5.3, "upper_mark_eV": -0.3}, "La 4f": {"electrons_per_atom": 0.1, "centre_eV": -1.24, "lower_mark_eV": -3.9, "upper_mark_eV": -0.2}, "Al 3p": {"electrons_per_atom": 2.1, "centre_eV": -1.75, "lower_mark_eV": -6.4, "upper_mark_eV": -0.5}, "Ge 4s": {"electrons_per_atom": 1.3, "centre_eV": -8.35, "lower_mark_eV": -9.0, "upper_mark_eV": -5.1}, "Ge 4p": {"electrons_per_atom": 2.9, "centre_eV": -2.15, "lower_mark_eV": -4.6, "upper_mark_eV": -0.9}}, "states_at_the_fermi_level_per_eV_per_atom": 0.37, "mean_states_per_eV_per_atom_in_ranges_from_the_fermi_level": {"−1.5 to 0 eV": 0.82, "−0.3 to 0 eV": 0.54, "0 to 0.3 eV": 0.5, "0 to 1.5 eV": 0.73}, "shares_at_the_fermi_level_percent": {"La 5d": 73, "Al 3p": 8, "Ge 4p": 6, "La 4f": 6, "the rest": 6}, "states_at_the_fermi_level_per_eV_per_atom_of_its_element": {"La 5d": 0.54, "La 4f": 0.045, "Al 3p": 0.12, "Ge 4s": 0.005, "Ge 4p": 0.092}}, "ground_state": {"method": "r²SCAN", "program": "our DFT code", "energy_above_hull_meV_per_atom": 34, "magnetic_order": "antiferromagnetic"}, "notes_on_the_results": {"notes": ["Within 1.5 eV of the Fermi level the density of states, per eV and atom and averaged over about 0.1 eV, is highest (1.23) at −0.65 eV. It stays above half of that from −1.53 to −0.18 eV, which reaches beyond those 1.5 eV. Within 1.5 eV of the Fermi level it is lowest (0.37) at the Fermi level."]}, "run_times": {"this_property": ["Our DFT code, r²SCAN single point with density of states, 2 runs (16 atoms, 162 k-points, 704-point k-mesh for the density of states, spin-polarised): 2.1 to 3.1 min each on 16 vCPUs (AMD EPYC)."]}}